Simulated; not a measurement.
{"formula": "BaMg3TiN4", "space_group": "Cm", "property": "lattice thermal conductivity", "of": {"temperature_K": 300}, "method": {"name": "the phonons' Boltzmann equation with three-phonon, four-phonon and isotope scattering, and wave-like tunnelling between branches, on forces from r²SCAN", "program": "The DFT code, phono3py 4.13 and FourPhonon 1.3, with our own scripts for the force constants", "known_error": "In our test of r²SCAN near 300 K on 44 crystals that are bonded in three dimensions, it lay typically 13% above single crystals' measured values and 50% above polycrystals', and one in ten was off by a factor of 2."}, "notes": ["The crystal is taken as perfectly ordered, and any mixing of its elements on one kind of site, as in a solid solution, would usually lower the conductivity, and greatly if their masses differ widely.", "The conductivity is a mean over directions, for the perfect lattice as it is at 0 K, whether or not that survives to this temperature.", "The force constants were fitted to the forces in 158 randomly displaced supercells, with Born charges found by perturbation theory with r²SCAN.", "The strongest bonds set the cubic forces' share, which says little of a loosely held atom.", "The carriers' medians are weighted by the heat that each mode carries, and that of the free path needn't be the product of the other two. These medians follow whichever modes still carry the heat, so more scattering can raise them.", "Branches are counted from the lowest at each wavevector.", "The phonons' mesh has 1,050 wavevectors, and a listed mode's share of the heat is that of all its equivalent wavevectors together. The modes nearest Γ also stand for the longer waves that the mesh misses, so their shares, and those of the lowest frequencies, depend on the mesh.", "Tunnelling between branches is in the conductivity, and is left out of the shares of the heat and of the medians.", "Wavevectors q are in the reciprocal axes of the conventional cell.", "The remaining notes are on the crystal's structure and ground state.", "The gap in r²SCAN is typically 20 to 30% too narrow, by our tests."], "values": {"conductivity_W_per_m_K": 8.2, "conductivity_by_axis_W_per_m_K": {"a": 6.8, "b": 12, "c": 6.8}, "principal_conductivities_W_per_m_K": [5.9, 6.9, 12], "isotopically_pure_conductivity_W_per_m_K": 8.4, "conductivity_in_100_nm_grains_W_per_m_K": 5.3, "conductivity_by_axis_within_one_100_nm_grain_W_per_m_K": {"a": 4.2, "b": 8.0, "c": 4.1}, "frequency_below_which_heat_is_carried_in_100_nm_grains_cm-1": {"50%": 146, "90%": 343}, "percent_of_heat_by_the_lowest_three_branches_in_100_nm_grains": 44, "lattice_thermal_diffusivity_mm2_per_s": 3.6, "isochoric_heat_capacity_MJ_per_m3_K": 2.27, "heat_carriers": {"median_free_path_nm": 28, "median_speed_km_per_s": 3.1, "median_lifetime_ps": 11, "percent_of_heat_capacity_that_carries_half_the_heat": 1.2}, "frequency_below_which_heat_is_carried_cm-1": {"50%": 70, "90%": 308}, "percent_of_heat_by_frequency_cm-1": {"0 to 50": 32, "50 to 100": 28, "100 to 150": 7, "150 to 200": 10, "200 to 250": 9, "250 to 300": 4, "300 to 350": 5, "350 to 400": 2, "over 400": 4}, "percent_of_heat_by_branch": {"1": 21, "2": 20, "3": 21, "4": 5, "5": 6, "6": 6, "7 to 27": 22}, "modes_that_carry_the_most_heat": [{"branch": 3, "at": "q = (0, 1/15, 0)", "equivalent_wavevectors": 2, "frequency_cm-1": 44, "speed_km_per_s": 6.3, "lifetime_ps": 87, "percent_of_heat": 4.9}, {"branch": 3, "at": "q = (1/5, 0, −1/7)", "equivalent_wavevectors": 2, "frequency_cm-1": 41, "speed_km_per_s": 6.4, "lifetime_ps": 52, "percent_of_heat": 2.8}, {"branch": 3, "at": "q = (1/5, 1/15, −1/7)", "equivalent_wavevectors": 4, "frequency_cm-1": 61, "speed_km_per_s": 5.5, "lifetime_ps": 31, "percent_of_heat": 2.2}, {"branch": 2, "at": "q = (0, 1/15, 0)", "equivalent_wavevectors": 2, "frequency_cm-1": 29, "speed_km_per_s": 4.4, "lifetime_ps": 73, "percent_of_heat": 2.0}, {"branch": 1, "at": "q = (1/5, 1/15, −1/7)", "equivalent_wavevectors": 4, "frequency_cm-1": 31, "speed_km_per_s": 3.7, "lifetime_ps": 59, "percent_of_heat": 1.9}, {"branch": 2, "at": "q = (1/5, 0, −1/7)", "equivalent_wavevectors": 2, "frequency_cm-1": 27, "speed_km_per_s": 4.1, "lifetime_ps": 83, "percent_of_heat": 1.8}, {"branch": 1, "at": "q = (0, 1/15, 0)", "equivalent_wavevectors": 2, "frequency_cm-1": 23, "speed_km_per_s": 3.9, "lifetime_ps": 75, "percent_of_heat": 1.6}, {"branch": 1, "at": "q = (1/5, 1/15, 0)", "equivalent_wavevectors": 4, "frequency_cm-1": 36, "speed_km_per_s": 3.5, "lifetime_ps": 47, "percent_of_heat": 1.5}], "heat_capacity_weighted_anharmonic_linewidth_percent_of_frequency": 1.2, "cubic_forces_at_classical_thermal_displacements_percent_of_harmonic": 15, "four_phonon_percent_of_heat_carrying_phonons_scattering": 4, "tunnelling_percent_of_conductivity": 3}, "structure": {"cell": {"a": 11.807, "b": 3.516, "c": 8.434, "beta": 134.28}, "sites": [["Ba", "2a", 0, 0, 0], ["Mg", "2a", 0.1848, 0, 0.5553], ["Mg", "2a", 0.3748, 0, 0.1948], ["Mg", "2a", 0.651, 0, 0.8303], ["Ti", "2a", 0.8204, 0, 0.4572], ["N", "2a", 0.2541, 0, 0.8546], ["N", "2a", 0.4044, 0, 0.6183], ["N", "2a", 0.62, 0, 0.3696], ["N", "2a", 0.7781, 0, 0.1967]], "relaxed_in": "r²SCAN", "starting_structure": "a calculated one, made by putting other elements into a structure from the Materials Project or the Crystallography Open Database and relaxing it with the learned potential PET-OMat"}, "ground_state": {"method": "r²SCAN", "program": "dft", "energy_above_hull_meV_per_atom": 0, "magnetic_order": "none"}, "notes_on_the_results": {"notes": ["The direction of the lowest principal value lies 22° from the normal to a and b.", "The conductivity would be 5% higher without four-phonon scattering, and 2% lower in the relaxation-time approximation.", "Our own correction for the longest sound waves, which phono3py's mesh samples poorly, gives 13% of the conductivity.", "The grains' walls are taken to scatter every phonon. The conductivity in grains includes 0.22 W/(m K) of tunnelling, which was calculated again with the walls' scattering added to the modes' widths. The values by axis within one grain include tunnelling.", "By the fitted force constants, the lowest optical mode at Γ is 89 cm⁻¹, moving the atoms mostly along b, with 56% of its kinetic energy on Ba, 17% on Mg, 14% on N and 12% on Ti; and the lowest mode of the waves that double the cell, at q = (0, 0, 1/2), is 62 cm⁻¹, moving the atoms mostly along b, with 97% of its kinetic energy on Ba. A mode can be low because its atoms are heavy, so these shares needn't show which atom is held most loosely.", "A separate calculation of its harmonic spectrum, by frozen waves, found no imaginary mode at its own wavevectors."]}, "run_times": {"this_property": ["Drawing of randomly displaced supercells: 2 s on 4 vCPUs (AMD EPYC).", "r²SCAN single point, 160 runs: from 8 s (27 atoms, 2×2×2 k-mesh) to 25 s (45 atoms, 2×2×2 k-mesh) on 4 vCPUs (AMD EPYC), summing to 42 min.", "r²SCAN single point, 2 runs (45 atoms, 12 k-points): 12 s each on 16 vCPUs (AMD EPYC).", "r²SCAN DFPT permittivity and Born charges with their ground state (9 atoms, 144 k-points, further k-points of its own for the field's response): 11 s on 16 vCPUs (AMD EPYC).", "phono3py and FourPhonon, phonon Boltzmann transport with three-phonon scattering and randomly sampled four-phonon processes, after a fit of force constants to given forces (9 atoms, 1,050 three-phonon q-points): 6.0 min on 16 vCPUs (AMD EPYC).", "Together these used 4.5 vCPU-hours."]}}